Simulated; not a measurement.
{"formula": "YVS4", "space_group": "P-1", "property": "effective masses", "method": {"name": "r²SCAN+rVV10 without spin–orbit coupling or phonons, as the bare bands' conductivity masses, averaged over each edge's carriers at 300 K", "program": "The DFT code and BoltzTraP2 26.3.1", "known_error": "In our tests against HSE06 with spin–orbit coupling, r²SCAN's mean masses were 8% off for the electrons of 12 semiconductors and 13% off for the holes of nine, which were mostly too light."}, "notes": ["A carrier's mass is the harmonic mean over directions.", "The distance to the next band is the least at one k-point, among the states within 0.1 eV of the edge.", "Values are capped at 50 mₑ. A heavier mass is only rough, and the interpolation's noise can make it far too light.", "Coordinates of k are in the reciprocal axes of the conventional cell.", "The remaining notes are on the crystal's structure and ground state.", "The gap in r²SCAN+rVV10 is typically 20 to 30% too narrow, by our tests."], "values": {"electron_mass_mₑ": 2.4, "electron_masses_by_direction_mₑ": {"at 2° from b": 1.1, "at 2° from the normal to the bc plane": 2.8, "normal to the ab plane": "over 50"}, "electron_mass_within_layers_mₑ": 1.6, "electron_density_of_states_mass_mₑ": 4.3, "effective_density_of_conduction_states_at_300_K_per_cm3": 2.2e+20, "conduction_bottom_at": "zone-boundary point k = (0, 0, 0.5)", "distance_to_the_next_conduction_band_eV": 0.27, "hole_mass_mₑ": 2.2, "hole_masses_by_direction_mₑ": {"at 11° from [10−1]": 1.5, "at 18° from [101]": 2.4, "at 16° from the normal to the ac plane": 3.5}, "hole_mass_within_layers_mₑ": 2.3, "hole_density_of_states_mass_mₑ": 4.2, "effective_density_of_valence_states_at_300_K_per_cm3": 2.2e+20, "valence_top_at": "near k = (0.4, −0.33, 0)", "distance_to_the_next_valence_band_eV": 0.08}, "structure": {"cell": {"a": 6.532, "b": 6.695, "c": 6.795, "alpha": 86.1, "beta": 89.73, "gamma": 81}, "sites": [["Y", "2i", 0.205, 0.201, 0.067], ["V", "2i", 0.2996, 0.7626, 0.8026], ["S", "2i", 0.0798, 0.0326, 0.7352], ["S", "2i", 0.1129, 0.5249, 0.777], ["S", "2i", 0.4021, 0.7819, 0.0993], ["S", "2i", 0.4402, 0.2559, 0.3829]], "relaxed_in": "r²SCAN+rVV10", "starting_structure": "a calculated one from the Open Quantum Materials Database"}, "ground_state": {"method": "r²SCAN+rVV10", "program": "dft", "energy_above_hull_meV_per_atom": 102, "magnetic_order": "none"}, "notes_on_the_results": {"notes": ["Electrons, whose edge lies at the zone-boundary point k = (0, 0, 0.5): 1.12 mₑ at 2° from b, 2.80 at 2° from the normal to the bc plane and 160 normal to the ab plane, with a harmonic mean of 2.39. Within the layers the mass runs from 1.12 mₑ at 2° from b to 2.80 at 2° from the normal to the bc plane, with a harmonic mean of 1.60. Their density-of-states mass, with all bands and valleys, is 4.29 mₑ. At the edge's own wavevector, the next band lies 0.51 eV higher. Among the states within 0.1 eV of the edge, that vertical distance falls to about 0.27 eV."]}, "run_times": {"this_property": ["r²SCAN+rVV10 single point with band energies, 5 runs (12 atoms, 36 k-points): from 11 s (bands at 270 k-points) to 18 s (bands at 320 k-points) on 16 vCPUs (AMD EPYC), summing to 68 s.", "r²SCAN+rVV10 single point with band energies (12 atoms, 36 k-points, bands at 1 k-point): 13 s on 4 vCPUs (AMD EPYC).", "BoltzTraP2, band interpolation and Boltzmann transport (12 atoms, 6 bands, 626 irreducible k-points): 8 s on 4 vCPUs (AMD EPYC).", "Together these used 20 vCPU-minutes."]}}